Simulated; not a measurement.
{"formula": "FePd4Ag", "space_group": "Pmmm", "property": "magnetic moments under pressure", "method": {"name": "r²SCAN, from cells of slightly less and more volume with the shape and atoms relaxed, at 0 K", "program": "dft", "known_error": "In our tests of r²SCAN on three strongly magnetic metals, the net moment's fall with pressure was within 12% of the measured one in two of them, but three times too small in YFe₂, and in 29 crystals whose d ln m/d ln V was 1 or more, another meta-GGA found no magnetic order in half, and typically differed by a factor of two in the rest."}, "notes": ["The remaining notes are on the crystal's structure and ground state.", "r²SCAN puts the magnetic metals Cr, Fe and Co too low in energy beside many of their compounds, so one that has been made can seem unstable, most of all where that element is among its competing phases.", "r²SCAN can give a metal moments that are too large, or that the real one lacks, and can choose the wrong order."], "caution": "Some of these results are doubtful; see the notes after them.", "values": {"log_moment_slope_with_log_volume": null, "hydrostatic_bulk_modulus_GPa": null}, "structure": {"cell": {"a": 2.794, "b": 3.81, "c": 8.423}, "sites": [["Fe", "1a", 0, 0, 0], ["Pd", "2q", 0, 0, 0.3236], ["Pd", "2t", 0.5, 0.5, 0.1566], ["Ag", "1h", 0.5, 0.5, 0.5]], "relaxed_in": "r²SCAN", "starting_structure": "a calculated one from the Alexandria database"}, "ground_state": {"method": "r²SCAN", "program": "dft", "energy_above_hull_meV_per_atom": 43, "magnetic_order": "ferromagnetic"}, "notes_on_the_results": {"notes": ["Under pressure the cell's shape doesn't follow smoothly, so the numbers that follow may be far off, and don't count as results. With 2% less and more volume (steps of 0.02 in ln V), and the shape and atoms relaxed, in the same magnetic order, the pressure changes by +3.44 and −3.06 GPa, which is a bulk modulus of 162 GPa. Each 1% of volume changes a by 0.42%, b by 0.19% and c by 0.40%. The integral of the spin density's size, which is 0.77 μB per atom, changes by −0.36% when squeezed and by +0.35% when stretched, so d ln m/d ln V is 0.18. The net moment changes by −0.014 and +0.014 μB per formula unit."]}, "run_times": {"this_property": ["r²SCAN relaxation in a fixed cell, 8 runs (6 atoms, 936 k-points, spin-polarised): from 14 s (2 steps) to 30 s (3 steps) on 16 vCPUs (AMD EPYC), summing to 2.6 min."]}}